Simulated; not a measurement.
{"formula": "BaSr2VF8", "space_group": "P2/m", "property": "orbital make-up of the electronic states", "method": {"name": "r²SCAN+U (U = 1 eV on V), with Löwdin's projections of the states", "program": "our DFT code", "known_error": "In our tests on eleven compounds of Cr to Ni, VASP's U, which acts on other orbitals than our DFT code's, gave the d states 1 to 9 points more of the valence edge, in one made the lowest empty state another band's, and moved the d states' centre up by up to 0.4 eV and the anion's p down by up to 0.6 in the five where those were compared, while another choice of orbitals often changes a share by 10 to 60% of itself."}, "notes": ["Our DFT code projects the states on free atoms' orbitals, made orthogonal by Löwdin's method, and our own script averages over energy, so counts and shares are approximate.", "A shell's centre is the mean energy of the middle 80% of its filled states, over all its element's atoms, and its marks are the means around their 10% and 90% points. Its count includes its share of the bonds, so a formally empty shell has one too.", "What a shell has below the lowest energy that is counted, as in the 2s bands of N, O and F, is left out, so its count can be short.", "Energies are from the valence-band top, and states are counted down to −12 eV, or −17 for Ba 5p. A shell may have gaps between its marks, so its centre is a mean and needn't be a level. Weight in a distant band can pull a mark far out, and the centre too.", "The U lowers the filled states of the shell that it acts on and raises the empty ones, so these figures depend on its size.", "The shares of the highest filled and the lowest empty state are means over any states that are degenerate with them. Those within 0.3 eV can differ, since a flatter band nearby can outweigh that state.", "The empty d shells of Ba and Sr are projected on for the shares, and not for the counts.", "The d shells of Ba and Sr are wide enough to take in part of the neighbours' states, so their weight in the filled states can be too high.", "These states are calculated without spin–orbit coupling, which would split Ba 5p.", "The remaining notes are on the crystal's structure and ground state.", "In our tests on five chlorides and bromides, the gap in r²SCAN with a U was up to 1.5 eV too narrow. We have tested no fluoride, whose gap may be several eV too narrow.", "r²SCAN+U can choose the wrong magnetic order, or give one to a crystal that really has none."], "caution": "Some of these results are doubtful; see the notes after them.", "structure": {"cell": {"a": 4.273, "b": 7.928, "c": 5.658, "beta": 95.15}, "sites": [["Ba", "1a", 0, 0, 0], ["Sr", "2l", 0.5, 0.2683, 0.5], ["V", "1b", 0, 0.5, 0], ["F", "2m", 0.4807, 0, 0.7329], ["F", "2n", 0.4207, 0.5, 0.2256], ["F", "4o", 0.0424, 0.286, 0.7572]], "relaxed_in": "r²SCAN+U (U = 1 eV on V)", "starting_structure": "a calculated one from the Alexandria database"}, "values": {"filled_shells": {"Ba 5p": {"electrons_per_atom": 5.9, "centre_eV": -12.94, "lower_mark_eV": -13.1, "upper_mark_eV": -11.2}, "V 3d": {"electrons_per_atom": 3.3, "centre_eV": -0.67, "lower_mark_eV": -5.8, "upper_mark_eV": 0.0}, "F 2p": {"electrons_per_atom": 5.7, "centre_eV": -5.69, "lower_mark_eV": -6.5, "upper_mark_eV": -4.8}}, "shares_within_0.3_eV_of_the_valence_band_top_percent": {"V 3d": 93, "F 2p": 6, "the rest": 1}, "shares_within_0.3_eV_of_the_conduction_band_bottom_percent": {"Ba 5d": 18, "Sr 4d": 4, "F 2p": 3, "V 3d": 3, "the rest": 72}, "shares_of_the_highest_filled_state_percent": {"V 3d": 92, "F 2p": 6, "the rest": 2}, "shares_of_the_lowest_empty_state_percent": {"Ba 5d": 13, "V 3d": 3, "Sr 4d": 2, "F 2p": 2, "the rest": 81}}, "ground_state": {"method": "r²SCAN+U", "program": "our DFT code", "energy_above_hull_meV_per_atom": 83, "magnetic_order": "antiferromagnetic"}, "notes_on_the_results": {"notes": ["The highest energy at which Ba 5p holds most of the states is −12.81 eV, and the next band begins 5.70 eV above that.", "The rest of the states lies in shells that aren't named, such as most elements' outer s, or in no orbital, as between the atoms. At the conduction-band bottom it is so large that the named shells are a poor description. Most metals' empty p shells aren't projected on, so their neighbours' counts and shares take in part of that weight."]}, "run_times": {"this_property": ["Our DFT code, r²SCAN+U single point with density of states, 2 runs (24 atoms, 4×4×4 k-mesh, 504-point k-mesh for the density of states, spin-polarised): 65 to 70 s each on 16 vCPUs.", "Of these, the runs added for the analysis of the shells (methods run: r²SCAN+U) used 17 vCPU-minutes.", "Of these, the runs added for the analysis of the band edges (methods run: r²SCAN+U) used 19 vCPU-minutes.", "A calculation may also rest on runs that weren't added for it."]}}